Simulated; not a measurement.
{"formula": "Ba3SrYb2Re2O12", "space_group": "Cm", "property": "band gap", "method": {"name": "HSE06, without phonons or spin–orbit coupling", "program": "dft", "known_error": "In our one test on a magnet of a 4d or 5d metal HSE06's gap was about 2 eV wider than the measured one, and in 44 magnetic insulators of 3d metals it missed by 0.7 eV on average."}, "notes": ["Whether the gap is direct is left open, since the calculated cell is nearly 2 copies of a smaller one, whose bands it folds together.", "HSE06 with spin–orbit coupling isn't set up here for magnets.", "Spin–orbit coupling, which is left out, splits a partly filled f shell, and may change this gap markedly.", "An atomic sphere holds only a third to three quarters of a 4d or 5d ion's spin.", "The remaining notes are on the crystal's structure and ground state.", "r²SCAN binds trivalent Yb too weakly, by about 0.6 eV for each Yb atom beyond its usual error, and divalent YbCl₂ by 0.4, in our tests against measurement. It also puts Yb's filled 4f levels too high, which narrows the gap of a compound of divalent Yb or closes it.", "The magnetic orders were compared without spin–orbit coupling, which is strong on Re, and can change which is lowest.", "r²SCAN can give a metal moments that are too large, or that the real one lacks, and can choose the wrong order."], "caution": "Some of these results are doubtful; see the notes after them.", "structure": {"cell": {"a": 10.173, "b": 5.876, "c": 10.17, "beta": 109.35}, "sites": [["Ba", "2a", 0, 0, 0], ["Ba", "2a", 0.2498, 0, 0.7468], ["Ba", "2a", 0.4998, 0, 0.4973], ["Sr", "2a", 0.7486, 0, 0.2493], ["Yb", "2a", 0.1246, 0, 0.3723], ["Yb", "2a", 0.6253, 0, 0.8747], ["Re", "2a", 0.3757, 0, 0.1244], ["Re", "2a", 0.8745, 0, 0.6222], ["O", "2a", 0.2727, 0, 0.2546], ["O", "2a", 0.4782, 0, 0.9937], ["O", "2a", 0.7681, 0, 0.7506], ["O", "2a", 0.9749, 0, 0.4877], ["O", "4b", 0.0021, 0.2678, 0.2339], ["O", "4b", 0.2518, 0.2382, 0.0182], ["O", "4b", 0.253, 0.2652, 0.5107], ["O", "4b", 0.4981, 0.2664, 0.7334]], "relaxed_in": "r²SCAN", "starting_structure": "a calculated one from the Alexandria database"}, "values": {"band_gap_eV": 0.64, "gap_type": null, "least_direct_gap_eV": null, "band_gap_with_spin_orbit_eV": null, "sizes_of_the_largest_moments_within_atomic_spheres_μB": {"Yb": 0.97, "Re": 0.91}}, "ground_state": {"method": "r²SCAN", "program": "dft", "energy_above_hull_meV_per_atom": 8, "band_gap_eV": 0.0, "band_gap_with_spin_orbit_eV": 0.0, "magnetic_order": "ferrimagnetic", "kind_of_order_is_decided_in_this_method": false}, "notes_on_the_results": {"notes": ["HSE06 can hold up moments and open a false gap in a compound of a 4d or 5d metal that is really a metal, as many ruthenates and molybdates are.", "The structure was relaxed as a metal's, since r²SCAN leaves it no gap.", "The remaining notes are on the crystal's structure and ground state.", "The crystal's relaxation began in space group R3m with 20 atoms in the primitive cell, and didn't keep that symmetry.", "The magnetic order is undecided, since the lowest states are too close to rank with confidence.", "With an open 4f shell on Yb, the crystal may really have a gap: in our tests r²SCAN left none in NaYbS₂, to which HSE06 gave 2.2 eV."]}, "run_times": {"this_property": ["HSE06 single point with band energies, 4 runs (20 atoms, 64 k-points, spin-polarised): from 75 min (bands at 10 k-points) to 1.7 h (bands at 11 k-points) on 16 vCPUs (Intel Xeon), summing to 6.1 h.", "HSE06 single point with band energies (20 atoms, 64 k-points, bands at 11 k-points, spin-polarised): 43 min on 32 vCPUs (Intel Xeon).", "PBEsol+U single point, 6 runs (20 atoms, 15 k-points, spin-polarised): 2.0 to 6.4 min each on 4 vCPUs (Intel Xeon), summing to 26 min.", "PBEsol+U search for the lowest filling of the orbitals (20 atoms, 15 k-points, spin-polarised, light settings): 5.3 min on 4 vCPUs (Intel Xeon).", "Together these used 122 vCPU-hours."]}}